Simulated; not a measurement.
{"formula": "Cu2O(PO4)", "space_group": "Pnnm", "property": "magnetic ground state among collinear orders", "method": {"name": "r²SCAN", "program": "dft", "known_error": "On insulators without a U in our tests, it told rightly whether a magnet has a net moment or is an antiferromagnet in 124 of 135, missed measured ordered moments by 0.4 μB on average, and gave an order to 9 of 22 that really have none. Its competing phases and elements may have used one too. Put on one zero, their energies agreed within 0.13 meV per atom in nine of ten, but about one magnetic run in fifty ended in another state."}, "notes": ["The moments are spins alone, and a site's is that within a sphere whose radius is about 0.4 of its atom's shortest bond.", "A label such as Cu2 counts that element's sites, in the structure's order."], "caution": "Some of these results are doubtful; see the notes after them.", "structure": {"cell": {"a": 7.959, "b": 8.49, "c": 5.682}, "sites": [["Cu", "4e", 0, 0, 0.246], ["Cu", "4g", 0.3485, 0.1118, 0], ["P", "4g", 0.2732, 0.7482, 0], ["O", "4g", 0.1198, 0.0827, 0], ["O", "4g", 0.3705, 0.5852, 0], ["O", "4g", 0.4075, 0.8816, 0], ["O", "8h", 0.1686, 0.7578, 0.2226]], "relaxed_in": "r²SCAN", "starting_structure": "a calculated one from the Alexandria database"}, "values": {"magnetic_order": "antiferromagnetic", "kind_of_order_is_decided_in_this_method": true, "net_moment_μB_per_formula_unit": 0.0, "site_moments_μB": {"Cu2": [0.54, -0.54]}, "list_of_orders": [{"order": "the ground state's order (spins opposed in all of the Cu2–Cu2 pairs at 3.09 Å, half at 5.34 Å and all at 5.67 Å)", "energy_meV_per_magnetic_atom": -39}, {"order": "spins opposed in all of the Cu2–Cu2 pairs at 3.09 Å, none at 5.34 Å and none at 5.67 Å", "energy_meV_per_magnetic_atom": -36}, {"order": "spins opposed in all of the Cu2–Cu2 pairs at 3.09 Å, all at 5.34 Å and none at 5.67 Å", "energy_meV_per_magnetic_atom": -33}, {"order": "spins opposed in none of the Cu2–Cu2 pairs at 3.09 Å, half at 5.34 Å and all at 5.67 Å", "energy_meV_per_magnetic_atom": -29}, {"order": "parallel spins (0.7 μB on Cu)", "energy_meV_per_magnetic_atom": 0}]}, "ground_state": {"method": "r²SCAN", "program": "dft", "energy_above_hull_meV_per_atom": 38}, "notes_on_the_results": {"notes": ["By their coarse meshes of k-points, the list's energies can be several meV off.", "Spins are opposed in all of the Cu2–Cu2 pairs at 3.07 Å. The spins form (011) layers 1.1 to 3.7 Å apart, two up and two down.", "This is the lowest state found from 44 collinear starts. The list's distances and energies, per magnetic atom, are from rougher runs with fewer k-points, on the structure relaxed from parallel spins. With the two compared states relaxed and with the full k-points, this state lies 47 meV per magnetic atom below parallel spins. The list leaves out further states, from −25 up. The atoms that count as magnetic here are half of the Cu.", "In its magnetic order, a distortion shifts atoms by up to 0.01 Å, which is averaged out in the structure that is given.", "Without a U, the gap in r²SCAN of a compound with moments on an open d shell can be several times too narrow."]}}